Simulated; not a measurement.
{"property": "capture of carriers at a defect's level", "host": "wurtzite GaN", "formula": "GaN", "space_group": "P6_3mc", "defect": "Si on a site of Ga next to a vacancy of Ga", "symbol": "Si_Ga–v_Ga", "level": "(0/-1)", "series": ["Capture at the levels of Si_Ga–v_Ga in wurtzite GaN", "Capture at the (0/-1) level of Si_Ga in wurtzite GaN, alone and with a neighbouring defect", "Capture at the (0/-1) level of v_Ga in wurtzite GaN, alone and with a neighbouring defect"], "method": "Every value is calculated by DFT, and not measured, in our plane-wave PAW DFT code. Each is under its method's name: the screened hybrid HSE06; DD-r²SCAN, which is r²SCAN with a share of 1/ε∞ = 0.184 of unscreened exact exchange; the middle-range hybrid HISS; or plain r²SCAN, whose gap is too narrow. The cell has 156 sites, on r²SCAN's lattice, with one mean-value k-point and smooth cutoffs centred on 480 eV (HSE06 and HISS) and 510 eV (DD-r²SCAN and r²SCAN). Each charge's start came from a search of many sites, shapes and spins in r²SCAN and HSE06, on an earlier build. HSE06 relaxed those starts. To find two states that a downhill path joins, one charge's structure is then given the other charge and relaxed. Each method relaxed both states at those spins, and followed each along the line through the minima, with closed shells kept unpolarised. Lower electronic states were searched for at both minima's structures, and not at the other points. The points take a looser SCF tolerance than the default, which moved a test's energy by under 0.2 meV. Where the carrier leaves its orbital on the defect, the difference of the two curves is extended as a straight line. Levels have Kumagai and Oba's correction (Phys. Rev. B 89, 195205), and count from that method's own band edges. The ions beyond the cell are added, as a second vibration that a point charge displaces, to the relaxation energies, Huang–Rhys factors, light, barriers and cross-sections. Cross-sections follow Alkauskas, Yan and Van de Walle (Phys. Rev. B 90, 075202), on each method's anharmonic curves. All take HSE06's electron–phonon coupling with the bands within 26 meV of the edge, uncorrected for the cell's charge, and a point charge's Sommerfeld factor at HSE06's harmonic mean mass. That analysis is by our own code. There is no spin–orbit coupling, dispersion term, vibrational entropy or narrowing of the gap by vibrations.", "lab_check": {"result": "This kind missed most of the marks that were set before it was compared with measurements. Only its levels passed. The figures are HSE06's, mostly for Si, Ge and GaN, and no gate oxide or silicon nitride was checked.", "levels": "Passed in HSE06 and DD-r²SCAN, and missed in the other two. 55 of 57 were found, and missed by 0.13 eV on average (10% of the gap), and by up to 0.67. DD-r²SCAN's missed by 0.13, HISS's by 0.18 and r²SCAN's by 0.28. Differences within a host missed by 0.14 eV, which is 90% of their mean size, though those over 0.2 eV had the right sign in 93% of pairs. The only three in oxides (Ga₂O₃ and ZnO) were all about 0.4 eV too shallow (34 to 71% of their depth). HSE06's gaps of GaN and AlN are 8% too narrow, and the other hybrids' 5 to 16% too wide. Oxides' gaps may be further off.", "relaxation_energies": "Missed. 20 were too large by 0.17 eV on average (53% of the measured mean), as an offset and not a factor, and the other hybrids' were larger still. In GaN about 0.07 eV of that comes from how the measured ones are defined. Changes within a host were good to 28%, and those over 0.1 eV had the right sign in 96% of pairs. Ten phonon energies were 37% too low, largely as they leave out the ions beyond the cell.", "light": "Missed. All 16 energies were too low, by 0.45 eV on average (17%; DD-r²SCAN's missed by 12% and HISS's by 11%) and by up to 1.3 in ZnO, though changes over 0.2 eV within a host all had the right sign. Ten widths in GaN were within 11% on average, but their order was unreliable.", "cross_sections": "Missed badly. 30 of 44 got a value. The 16 that release under three times their relaxation energy were off by a median factor of 10, and by up to 10⁵. The other 14 were off by a median factor of about 6,000, and by up to 10¹⁰ or more, nearly all too low, as were all 7 at attractive centres.", "barriers": "Missed. The cross-sections' own had a value for only 11, which missed by 0.02 eV on average, or as much as their size. Of the 16 classical barriers on the curves, 8 were under 0.1 eV, and the rest were 0.12 to 2.3 eV. So a high barrier or a small cross-section here doesn't show that the real capture is slow."}, "known_error": "A random sample, of 69 levels of 25 defects, was repeated in HSE06 in a cell about twice as large, at one k-point. In gaps over 2 eV the levels moved by 0.3% of the gap on average, the relaxation energies by 1.5% of their mean and the barriers by 5% of theirs. In narrower gaps those were 1.3%, 7% and 27%, the last mostly in a few cases. Cross-sections typically moved under twofold, but at worst by over 10⁵ (in Ge). By the later, fuller set of those repeats, about one in nine distances between the minima, and one in seven Huang–Rhys factors, moved by 10% or more. Searching 26 crossings in all coordinates changed their barriers by about 20% of their mean, and lowered 5 by over 0.1 eV. In a small cell, VASP's HSE06 repeated 172 sums of the two relaxation energies to 0.3% of their mean in the wider gaps, and to 0.5% in the narrower. In one more it ended in another electronic state, and was 55% higher. A barrier that rests on an extended curve is rough. Searching 61 defects again, with three times the random moves, found a lower state at 7 of their 183 stable charges (4%).", "definitions": "Q is the mass-weighted distance along the straight line from the higher charge's minimum (x = 0) to the lower's (x = 1). A charge's relaxation energy is its energy at the other's structure above its own minimum. Its phonon energy is from the cell's curvature along Q about that minimum, and its Huang–Rhys factor counts the phonons in its relaxation. A barrier on the curves is the least classical energy at which the two states meet, with the carrier at its band's edge. Tunnelling or a crossing off the line can make a real activation energy far lower, and a repulsive centre's field adds to it. Marcus's is (released − λ)²/4λ, for the mean relaxation energy λ, where the two are within twofold. A capture is inverted if it releases more than the final charge's relaxation energy. Light's energies are vertical ones, between the level and that band's edge. They're given where they lie in the gap and both charges keep the carrier on the defect, and don't show that it glows. A width is at half height, for a Gaussian. It takes one vibration along the line for all those in the cell, and so is narrower than they would give wherever soft and stiff ones both take part. A cross-section is for direct capture by many phonons alone, into one final structure, and is the coefficient over √(3kT/m), with the density-of-states mass. It leaves out capture through excited or hydrogen-like states, other vibrations, Auger capture and light, so a real one can be far larger. The carrier is taken to be in its band, though many oxides trap holes by themselves. A host's atom between the sites, with an empty site beside it, has sometimes just swung aside by about 1 Å, with its bonds whole. A small v is a vacancy.", "notes_with_values_in_HSE06_unless_they_name_another_method": ["Some of these results are doubtful; see the notes after them."], "band_gap_eV": {"HSE06": 3.21, "DD-r²SCAN": 3.69, "HISS": 4.06, "r²SCAN": 2.36}, "level_above_valence_band_eV": {"HSE06": 1.48, "DD-r²SCAN": 1.78, "HISS": 1.93, "r²SCAN": 1.01}, "distance_between_the_minima_u½Å": {"HSE06": 1.72, "DD-r²SCAN": 1.74, "HISS": 1.78, "r²SCAN": 1.3}, "longest_move_of_an_atom_Å": {"HSE06": 0.12, "DD-r²SCAN": 0.11, "HISS": 0.11, "r²SCAN": 0.08}, "part_of_each_relaxation_energy_from_ions_beyond_the_cell_eV": 0.14, "states": [{"charge": 0, "net_spin_μB": 2, "structure_in_HSE06": "One Si lies on a 4-fold site of Ga, with 4 N at 1.69 to 1.80 Å. A 4-fold site of Ga is empty, 3.19 Å from the Si.", "relaxation_energy_eV": {"HSE06": 0.52, "DD-r²SCAN": 0.59, "HISS": 0.71, "r²SCAN": 0.36}, "phonon_energy_meV": {"HSE06": 35, "DD-r²SCAN": 36, "HISS": 38, "r²SCAN": 32}, "Huang_Rhys_factor": {"HSE06": 12.0, "DD-r²SCAN": 14.0, "HISS": 16.0, "r²SCAN": 8.3}}, {"charge": -1, "net_spin_μB": 1, "structure_in_HSE06": "One Si lies on a 4-fold site of Ga, with 4 N at 1.69 to 1.80 Å. A 4-fold site of Ga is empty, 3.20 Å from the Si.", "relaxation_energy_eV": {"HSE06": 0.56, "DD-r²SCAN": 0.65, "HISS": 0.74, "r²SCAN": 0.35}, "phonon_energy_meV": {"HSE06": 38, "DD-r²SCAN": 39, "HISS": 41, "r²SCAN": 36}, "Huang_Rhys_factor": {"HSE06": 13.0, "DD-r²SCAN": 15.0, "HISS": 16.0, "r²SCAN": 7.3}}], "electron_capture": {"reaction": "Si_Ga–v_Ga(0) + e⁻ → Si_Ga–v_Ga(-1)", "centre": "neutral", "energy_released_eV": {"HSE06": 1.73, "DD-r²SCAN": 1.91, "HISS": 2.13, "r²SCAN": 1.35}, "barrier_rests_on_an_extended_curve_in": "HSE06, DD-r²SCAN, HISS and r²SCAN", "barrier_on_the_curves_eV": {"HSE06": "0.5 to 1.3, by where the extension begins"}, "Marcus's_barrier_eV": {"HSE06": 0.66, "DD-r²SCAN": 0.68, "HISS": 0.68, "r²SCAN": 0.7}, "emitted_light_eV": {"HSE06": 1.17, "DD-r²SCAN": 1.27, "HISS": 1.39, "r²SCAN": 1.0}, "its_width_at_0_K_eV": {"DD-r²SCAN": 0.4, "HISS": 0.45, "r²SCAN": 0.31}, "absorbed_light_that_frees_the_carrier_eV": {"HSE06": 2.25, "DD-r²SCAN": 2.5, "HISS": 2.84, "r²SCAN": 1.71}, "direct_multiphonon_cross_section_at_300_K_cm²": {"DD-r²SCAN": 4.6e-24, "HISS": 5e-24, "r²SCAN": 3.4e-24}, "its_range_among_the_hybrids_in_decades": 0.0, "in_HSE06": {"coupling_eV_per_u½Å": 0.0008, "coupling_taken_at": "Si_Ga–v_Ga(-1)", "Sommerfeld_factor_at_300_K": 1.0}}, "hole_capture": {"reaction": "Si_Ga–v_Ga(-1) + h⁺ → Si_Ga–v_Ga(0)", "centre": "attractive", "energy_released_eV": {"HSE06": 1.48, "DD-r²SCAN": 1.78, "HISS": 1.93, "r²SCAN": 1.01}, "barrier_rests_on_an_extended_curve_in": "DD-r²SCAN and HISS", "barrier_on_the_curves_eV": {"HSE06": "not found, as the level stops moving", "DD-r²SCAN": "0.6 to 1.0, by where the extension begins"}, "Marcus's_barrier_eV": {"HSE06": 0.41, "DD-r²SCAN": 0.55, "HISS": 0.5, "r²SCAN": 0.31}, "emitted_light_eV": {"HSE06": 0.96, "DD-r²SCAN": 1.19, "HISS": 1.22, "r²SCAN": 0.65}, "its_width_at_0_K_eV": {"HSE06": 0.33, "DD-r²SCAN": 0.35, "HISS": 0.43, "r²SCAN": 0.33}, "absorbed_light_that_frees_the_carrier_eV": {"HSE06": 2.05, "DD-r²SCAN": 2.42, "HISS": 2.67, "r²SCAN": 1.36}, "doubts_on_the_cross_section": "An attractive centre often captures much faster through its hydrogen-like states.", "direct_multiphonon_cross_section_at_300_K_cm²": {"HISS": 6.8e-19, "r²SCAN": 1.2e-16}, "in_HSE06": {"coupling_eV_per_u½Å": 0.059, "coupling_taken_at": "Si_Ga–v_Ga(-1)", "Sommerfeld_factor_at_300_K": 12.0}}, "agreement_between_methods": {"the_level_lies": {"in the gap's lower half": "HSE06, DD-r²SCAN, HISS and r²SCAN"}, "the_lower_barrier_on_the_curves_is": {"neither, within 0.05 eV or both too high": "HISS", "the hole's": "r²SCAN"}, "the_electron's_capture_is": {"inverted": "HSE06, DD-r²SCAN, HISS and r²SCAN"}, "the_hole's_capture_is": {"inverted": "HSE06, DD-r²SCAN, HISS and r²SCAN"}, "range_of_λ_among_the_hybrids_as_percent_of_its_mean": 29}, "atoms_in_HSE06": {"orbital_that_takes_the_carrier": "By Löwdin's projections at x = 0.5 and one k-point, which can make like atoms differ, it has 62% on N7 (mostly p) and 11% on N5 (mostly p), and 4% on the half of the atoms that is furthest from the defect.", "bonds_and_near_distances_that_change_most_Å_from_0_to_-1": ["N6–N7 3.600 → 3.505", "Ga2–N7 1.935 → 1.853", "N1–N7 3.705 → 3.626", "Ga3–N7 1.923 → 1.851", "N7–Ga1 1.924 → 1.855", "N5–N6 3.446 → 3.504", "N8–Ga2 1.927 → 1.969", "N10–Ga1 1.959 → 1.995", "Ga3–N9 1.931 → 1.965"], "shortest_distances_between_a_vacancy's_neighbours_Å": ["N–N 3.45 → 3.43 (3.18 in the perfect crystal)", "N–N 3.43 → 3.49 (3.18 in the perfect crystal)", "N–N 3.45 → 3.50 (3.18 in the perfect crystal)", "N–N 3.60 → 3.50 (3.18 in the perfect crystal)", "N–N 3.55 → 3.57 (3.18 in the perfect crystal)", "N–N 3.70 → 3.63 (3.18 in the perfect crystal)"], "columns": "atom | place at x = 0, in Å from the defect's middle | move to x = 1, in Å | moments at x = 0 and 1, in μB | Bader charges likewise", "nearest_atoms": ["Si1 | 0.78 1.39 -0.01 | 0.00 0.01 0.00 | 0.00 0.00 | 3.12 3.12", "N1 | -0.64 0.71 -0.64 | 0.01 0.02 0.00 | 0.01 0.01 | -1.96 -1.96", "N2 | 0.82 1.38 1.79 | 0.00 0.01 0.00 | 0.00 0.00 | -1.91 -1.92", "N3 | 2.27 0.55 -0.58 | 0.00 0.00 0.00 | 0.00 0.00 | -1.91 -1.91", "N4 | 0.85 3.10 -0.57 | 0.00 0.01 0.00 | 0.00 0.00 | -1.91 -1.91", "N5 | -0.78 -1.42 2.05 | 0.02 0.02 0.07 | 0.09 0.02 | -1.62 -1.66", "N6 | 1.01 -2.44 -0.71 | 0.01 0.00 -0.01 | 0.75 0.75 | -1.22 -1.21", "N7 | -2.59 -2.44 -0.71 | 0.10 0.05 0.03 | 0.75 0.02 | -1.22 -1.65", "Ga1 | -3.98 -1.35 0.04 | 0.08 -0.06 -0.04 | 0.03 0.00 | 1.70 1.69", "Ga2 | -2.37 -2.30 -2.63 | -0.01 -0.01 0.10 | 0.03 0.00 | 1.70 1.68", "N8 | -0.78 -1.37 -3.20 | -0.01 0.00 -0.01 | 0.01 0.01 | -1.67 -1.67", "Ga3 | -2.37 -4.20 0.05 | -0.01 0.09 -0.04 | 0.03 0.00 | 1.70 1.69", "N9 | -2.38 -4.17 1.98 | 0.00 0.00 -0.01 | 0.00 0.00 | -1.69 -1.69", "N10 | -5.56 -2.30 -0.62 | -0.02 0.00 0.00 | 0.03 0.00 | -1.68 -1.69"]}, "curves_in_HSE06": {"columns": "x | Q in u½Å | the cell's energy in eV above its own minimum, of Si_Ga–v_Ga(0) | of Si_Ga–v_Ga(-1). Brackets mark a point that the curve leaves out, as one charge's electrons are changing their state there or before it, and a dash one that wasn't obtained.", "points": ["-2.46 | -4.24 | 2.587 | –", "-1.79 | -3.08 | 1.392 | –", "-1.16 | -2.01 | 0.597 | (1.174)", "-0.57 | -0.98 | 0.144 | (0.668)", "0.00 | 0.00 | 0.000 | (0.421)", "0.25 | 0.43 | 0.027 | 0.264", "0.50 | 0.86 | 0.106 | 0.121", "0.75 | 1.29 | 0.228 | 0.031", "1.00 | 1.72 | 0.373 | 0.000", "1.53 | 2.64 | 0.699 | 0.147", "2.08 | 3.57 | (1.232) | 0.606", "2.63 | 4.52 | – | 1.403", "3.20 | 5.51 | – | 2.601"]}, "host_crystal": {"primitive_cell_Å": ["3.1839 0.0000 0.0000", "-1.5920 2.7574 0.0000", "0.0000 0.0000 5.1846"], "supercell_matrix": [[3, -1, 1], [-2, -3, 2], [1, -2, -2]], "nearest_image_Å": 12.6, "means_over_directions_in_r²SCAN": {"optical_permittivity": 5.43, "static_permittivity": 9.95, "mean_longitudinal_optical_phonon_meV": 91}, "masses_of_one_band_and_valley_in_HSE06": {"electron": {"density_of_states": 0.2, "harmonic_mean": 0.2}, "hole": {"density_of_states": 1.4, "harmonic_mean": 0.51}}}, "notes_on_the_results": {"notes_with_values_in_HSE06_unless_they_name_another_method": ["In the search for starts Si_Ga–v_Ga(0) had another spin within 0.1 eV, so its spin is undecided.", "In HSE06 the level stops moving along the line before it reaches the valence band. An excited state, which an extended curve may follow, or other motions could still take it there, so this doesn't show that holes are captured slowly.", "In HSE06 the range of the electron's barrier includes an extension from a point at which two orbitals seem to mix, which tends to be too high.", "In HSE06 the carrier moves to other atoms on the way to the valence band, and the curves follow it. Its first orbital might still reach the band.", "In HSE06 the carrier changes its orbital on the defect between the minima. The curves keep to one orbital, so barriers beyond that change are less sure."]}, "run_times": ["HSE06 relaxation and search for lower electronic states in our DFT code, 3 runs (155 atoms): 21 to 32 s each on one H100.", "HSE06 in our DFT code: both charges' relaxations, the points of both curves, and the searches for lower electronic states (155 atoms): 199 s on one H100.", "HSE06 relaxation of the perfect supercell, and band edges in the primitive cell, in our DFT code (156 atoms): 19 s on one H200.", "HSE06 electron–phonon couplings with the band edges in our DFT code (155 atoms): 146 s on one H100.", "DD-r²SCAN in our DFT code: both charges' relaxations, the points of both curves, and the searches for lower electronic states (155 atoms): 312 s on one H100.", "DD-r²SCAN relaxation of the perfect supercell, and band edges in the primitive cell, in our DFT code (156 atoms): 17 s on one H200.", "HISS in our DFT code: both charges' relaxations, the points of both curves, and the searches for lower electronic states (155 atoms): 244 s on one H100.", "HISS relaxation of the perfect supercell, and band edges in the primitive cell, in our DFT code (156 atoms): 28 s on one H200.", "r²SCAN in our DFT code: both charges' relaxations, the points of both curves, and the searches for lower electronic states (155 atoms): 1,210 s on 32 vCPUs (AMD EPYC 9755).", "r²SCAN relaxation of the perfect supercell, and band edges in the primitive cell, in our DFT code (156 atoms): 12 s on one H200."]}